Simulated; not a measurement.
{"formula": "ScZrPt2", "space_group": "Cmcm", "property": "electric field gradients and quadrupole couplings", "method": {"name": "r²SCAN", "program": "dft", "known_error": "These runs use's own PAW data, which differ from the ground state's."}, "notes": ["The gradients are for atoms at rest. Vzz is the tensor's principal value of largest size. A coupling is the size of eQVzz/h, for the isotope's tabulated quadrupole moment Q (Stone, IAEA, INDC(NDS)-0833, 2021). A site's number counts its element's sites in the structure's order.", "Spin–orbit coupling is left out, which can move the gradients at and beside Pt. In our tests it moved some heavy elements' by next to nothing, and Bi's in Bi₂Se₃ by over half."], "caution": "Some of these results are doubtful; see the notes after them.", "structure": {"cell": {"a": 3.526, "b": 19.331, "c": 4.317}, "sites": [["Sc", "4c", 0, 0.0582, 0.25], ["Zr", "4c", 0, 0.8077, 0.25], ["Pt", "4c", 0, 0.4401, 0.25], ["Pt", "4c", 0, 0.6676, 0.25]], "relaxed_in": "r²SCAN", "starting_structure": "a calculated one from the Alexandria database"}, "values": {"sites": {"Sc": {"Vzz_1e21_V_per_m2": -1.19, "asymmetry": 0.52, "isotope": "45Sc", "quadrupole_coupling_size_MHz": 6.33, "highest_NQR_line_MHz": 1.32}, "Zr": {"Vzz_1e21_V_per_m2": -1.33, "asymmetry": 1.0, "isotope": "91Zr", "quadrupole_coupling_size_MHz": 5.68, "highest_NQR_line_MHz": 1.5}, "Pt1": {"Vzz_1e21_V_per_m2": -14.0, "asymmetry": 0.82, "Vzz_axis": "along b"}, "Pt2": {"Vzz_1e21_V_per_m2": 12.7, "asymmetry": 0.89, "Vzz_axis": "along a"}}}, "ground_state": {"method": "r²SCAN", "program": "dft", "energy_above_hull_meV_per_atom": 30, "magnetic_order": "none"}, "notes_on_the_results": {"notes": ["By Löwdin's projections in the DFT code, Pt1's d orbitals hold 9.00 electrons, and dxy + dx²−y² − (dxz + dyz)/2 − dz² is +0.02, with z along the axis of Vzz; Pt2's d orbitals hold 8.90 electrons, and dxy + dx²−y² − (dxz + dyz)/2 − dz² is −0.07, with z along the axis of Vzz. These counts move charge from anions to cations, so they compare only between sites with like neighbours, and to about 0.03 electron. A positive imbalance makes Vzz more positive, but uneven p orbitals, which aren't counted, often outweigh it.", "The gradient at Pt1 and Pt2 is what is left of large parts that cancel.", "At Sc and Zr, a coarser mesh of k-points may change the gradient by up to a quarter, or by 0.04 × 10²¹ V/m² where it is small.", "We haven't compared a gradient at Pt1 and Pt2 with measurement, so the known error doesn't cover it.", "Where the asymmetry is near 1, Vzz's sign and axis say little."]}, "run_times": {"this_property": ["r²SCAN single point with electric field gradients (8 atoms, 2,750 k-points): 3.1 min on 4 vCPUs (Intel Xeon).", "r²SCAN single point with electric field gradients on a coarser k-mesh as a check (8 atoms, 1,280 k-points): 35 s on 4 vCPUs (Intel Xeon).", "r²SCAN single point (8 atoms, 640 k-points): 21 s on 4 vCPUs (AMD EPYC).", "Together these used 16 vCPU-minutes."]}}